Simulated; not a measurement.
{"formula": "Ca2Cu3Si2", "space_group": "C2/m", "property": "optical response and colour of a metal", "method": {"name": "r²SCAN", "program": "dft", "known_error": "In our tests on 21 metals, its reflectance near 633 nm missed the measured one by 4 percentage points in the median, but by 19 to 28 in copper, TiN and AuAl₂, and in an earlier test by 38 in VN."}, "notes": ["The spectrum is that of independent particles, without local fields or spin–orbit coupling. The free electrons' damping isn't calculated, but taken as 0.1 eV. The transitions between bands are smeared by 0.1 eV, and their lifetimes, which would smooth peaks and dips, are left out.", "A reflectance is a flat surface's at normal incidence, and the colour is that of its mirror reflection in daylight. They and ε are means over polarisations. The film is free-standing and has that mean ε, and the sunlight is AM1.5G. The sphere is far smaller than the wavelength, and a value for a range is a mean over photon energy.", "r²SCAN puts the filled d bands of Cu too high, so any transitions from them begin too low, in a true metal by some tenths of an eV.", "The lowest plasmon is taken as the first energy at which ε₁ rises through zero with an ε₂ under 2, or under 5 if that zero is sharp. The strongest peak of energy loss can lie far higher. Over 8 eV ε₁ often grazes zero, so the plasmon can be many eV wide, and another zero could have counted. Its energy hasn't been tested against measurement."], "structure": {"cell": {"a": 10.691, "b": 3.917, "c": 6.842, "beta": 120.34}, "sites": [["Ca", "4i", 0.3645, 0, 0.2433], ["Cu", "2a", 0, 0, 0], ["Cu", "4i", 0.1515, 0, 0.4219], ["Si", "4i", 0.3632, 0, 0.7966]], "relaxed_in": "r²SCAN", "starting_structure": "a calculated one from the Alexandria database"}, "values": {"unscreened_plasma_energy_of_free_electrons_eV": 4.06, "least_unscreened_plasma_energy_over_polarisations_eV": 3.05, "polarisation_of_plasmon_and_onset": "in the direction in which the crystal conducts best", "lowest_plasmon_eV": 14.0, "interband_onset_eV": null, "reflectance_percent": {"450 nm": 43, "550 nm": 49, "633 nm": 53, "650 nm": 54}, "permittivity_at_633_nm": {"ε1": -3.7, "ε2": 14}, "interband_ε2": {"0.5 eV": 28, "0.75 eV": 37, "1 eV": 26, "1.25 eV": 20, "1.5 eV": 21, "2 eV": 14, "3 eV": 10, "5 eV": 6.5}, "plasmonic_quality_−ε1/ε2_at_633_nm": 0.26, "colour_CIELAB": {"L*": 76, "a*": 0, "b*": 5, "C*": 5}, "sunlight_absorbed_by_an_opaque_piece_percent": 46, "daylight_through_a_10_nm_film_percent": 34, "width_of_hyperbolic_range_eV": 0.0, "absorption_of_a_small_sphere_in_water_um2_per_um3": {"400 to 700 nm": 20, "700 to 1350 nm": 6.5}, "mean_interband_ε2_from_800_to_2500_nm": 27}, "ground_state": {"method": "r²SCAN", "program": "dft", "energy_above_hull_meV_per_atom": 68, "magnetic_order": "none"}, "notes_on_the_results": {"notes": ["The free electrons' plasma energy is 4.06 eV (4.7 along b, 4.3 at 53° from a and 3.1 at 23° from c). The plasmon is given for light polarised in the direction in which the crystal conducts best. That polarisation's ε₁ first rises through zero at 3.18 eV, but with an ε₂ of 8.8 that is too damped to count as a plasmon. The lowest zero that is sharp, or has little loss, is the plasmon at 14.00 eV.", "Up to 8 eV, the mean ε₂ of the transitions between bands has a local peak of 37 at 0.8 eV. For light polarised in the direction in which the crystal conducts best, the ε₂ of the transitions between bands is already over 1 at 0.3 eV, the lowest energy that is looked at, so no onset is given. A clear window, in which it stays under 1 just above the plasmon, is looked for only where the plasmon lies under 5 eV.", "At 633 nm, by axis, ε is −10 + 17i at 50° from c, −4.3 + 15i along b and 3.5 + 11i at 20° from a. Depending on the polarisation, the reflectance runs from 38 to 65%, a contrast of 26 points by the unrounded values.", "The absorption of a small sphere of it in water has no strong, clear peak between 0.5 and 5 eV, but rises to 73 μm² per μm³ by 5 eV. The sphere's plasmon needs ε₁ near −3.5 and a small ε₂.", "From 0.53 eV to 5.80 eV, ε₁ is negative for one polarisation and positive for another. But to count as hyperbolic it has to be larger in size than ε₂ in both, and no such range is 0.05 eV wide. Within that stretch it comes nearest at 0.64 eV, where ε is −21 + 21i at 3° from a and 25 + 41i nearly perpendicular to the ab plane."]}, "run_times": {"this_property": ["r²SCAN single point with independent-particle optics (7 atoms, 525 k-points, 91 bands, k·p interpolation between the k-points): 1.8 min on 4 vCPUs (AMD EPYC)."]}}